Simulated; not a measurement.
{"formula": "TlNiPuF6", "space_group": "P-31c", "property": "magnetic ground state among collinear orders", "method": {"name": "r²SCAN+U (U = 2.4 eV on Ni and 1 eV on Pu)", "program": "dft", "known_error": "On oxides and halides with a U in our tests, it told rightly whether a magnet has a net moment or is an antiferromagnet in 158 of 184, missed measured ordered moments by 0.3 μB on average, and gave an order to 10 of 11 that really have none."}, "notes": ["The moments are spins alone, and a site's is that within a sphere whose radius is about 0.4 of its atom's shortest bond.", "The values with spin–orbit coupling rest on a further run, with no atom moved and the spins started along c. All the others leave it out. A small change in an actinide's spin doesn't show that the coupling matters little.", "The moments on plutonium are the spins alone, without the orbital moment, which opposes the spin and is usually as large or larger. The real moments on plutonium, and their order, may be quite different, or they may vanish. With five 5f electrons plutonium's real moment is about 1 μB at most, and with six it is zero, so a larger spin here doesn't mean a larger real moment.", "In our tests on five chlorides and bromides, the gap in r²SCAN with a U was up to 1.5 eV too narrow. We have tested no fluoride, whose gap may be several eV too narrow.", "With spin–orbit coupling a gap in r²SCAN+U is usually too narrow, so it needn't be nearer the real one than the gap without."], "caution": "Some of these results are doubtful; see the notes after them.", "structure": {"cell": {"a": 5.86, "c": 11.301}, "sites": [["Tl", "2b", 0, 0, 0], ["Ni", "2c", "1/3", "2/3", 0.25], ["Pu", "2d", "2/3", "1/3", 0.25], ["F", "12i", 0.0356, 0.3919, 0.1511]], "relaxed_in": "r²SCAN+U (U = 2.4 eV on Ni and 1 eV on Pu)", "starting_structure": "a calculated one from the Alexandria database"}, "values": {"magnetic_order": "antiferromagnetic", "kind_of_order_is_decided_in_this_method": false, "net_moment_μB_per_formula_unit": 0.0, "site_moments_μB": {"Ni": [1.75, -1.75], "Pu": [4.39, -4.39], "F": [0.04, -0.04]}, "with_spin_orbit": {"sizes_of_spin_moments_μB": {"Ni": 1.74, "Pu": 4.24}}, "without_it_on_the_same_k_points": {"sizes_of_spin_moments_μB": {"Ni": 1.75, "Pu": 4.39}}, "list_of_orders": [{"order": "the ground state's order (spins opposed in all of the Ni–Pu pairs at 3.37 Å, all at 3.39 Å, none at 5.65 Å and all of the Pu–Pu pairs at 6.58 Å)", "energy_meV_per_magnetic_atom": -1.9}, {"order": "spins opposed in all of the Ni–Pu pairs at 3.37 Å, all at 3.39 Å, half at 5.65 Å and half of the Pu–Pu pairs at 6.58 Å", "energy_meV_per_magnetic_atom": -1.8}, {"order": "Ni opposed to Pu (spins opposed in all of the Ni–Pu pairs at 3.37 Å, all at 3.39 Å, all at 5.65 Å and none of the Pu–Pu pairs at 6.58 Å)", "energy_meV_per_magnetic_atom": -1.8}, {"order": "parallel spins", "energy_meV_per_magnetic_atom": 0}]}, "ground_state": {"method": "r²SCAN+U", "program": "dft", "energy_above_hull_meV_per_atom": 141}, "notes_on_the_results": {"notes": ["By their coarse meshes of k-points, the list's energies can be several meV off.", "The magnetic order is undecided, since the lowest states are too close to rank with confidence. One of them has a net moment of 3.0 μB per formula unit, and the values are for another. Spins are opposed in all of the Ni–Pu pairs at 3.38 Å. The spins form alternating (100) layers, 1.7 to 3.4 Å apart.", "This is the lowest state found from 22 collinear starts. The list's distances and energies, per Ni or Pu atom, are from rougher runs with fewer k-points, on the structure relaxed from parallel spins. With the two compared states relaxed and with the full k-points, this state lies 1.9 meV per Ni or Pu atom below parallel spins. The list leaves out further states, from −1.2 up.", "An order of the f orbitals shifts atoms by up to 0.03 Å, which is averaged out in the structure that is given. Before that averaging, Pu has 6 F (2 at 2.29, 2 at 2.30 and 2 at 2.32 Å).", "The electrons with a U may settle in several states, and this is the lowest that a search found in this cell. The orbitals with a U have less symmetry than the starting structure, and the atoms were free to follow. A run that starts from free atoms' orbitals, with high parallel spins, ends instead in a metal. That lies 59 meV per atom above the lowest state that a search of the orbitals finds, with both on a starting guess that a learned potential had relaxed and DFT hadn't."]}}